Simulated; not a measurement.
{"formula": "ScTi2Pd9", "space_group": "P4/mmm", "property": "electric field gradients and quadrupole couplings", "method": {"name": "r²SCAN", "program": "our DFT code", "known_error": "In our tests on 74 crystals, 83 quadrupole couplings of various elements lay typically 10% from the measured ones, and within 25% four times in five, though small ones can be far off."}, "notes": ["The gradients are for atoms at rest. Vzz is the tensor's principal value of largest size. A coupling is the size of eQVzz/h, for the isotope's tabulated quadrupole moment Q (Stone, IAEA, INDC(NDS)-0833, 2021). A site's number counts its element's sites in the structure's order."], "caution": "Some of these results are doubtful; see the notes after them.", "values": {"sites": {"Sc": {"Vzz_1e21_V_per_m2": 0.31, "asymmetry": 0.0, "Vzz_axis": "along c", "isotope": "45Sc", "quadrupole_coupling_size_MHz": 1.63, "highest_NQR_line_MHz": 0.35}, "Ti": {"Vzz_1e21_V_per_m2": -0.23, "asymmetry": 0.0, "isotope": "49Ti", "quadrupole_coupling_size_MHz": 1.36, "highest_NQR_line_MHz": 0.291}, "Pd1": {"Vzz_1e21_V_per_m2": -9.35, "asymmetry": 0.0, "isotope": "105Pd", "quadrupole_coupling_size_MHz": 149, "highest_NQR_line_MHz": 44.8}, "Pd2": {"Vzz_1e21_V_per_m2": -7.88, "asymmetry": 0.13, "isotope": "105Pd", "quadrupole_coupling_size_MHz": 126, "highest_NQR_line_MHz": 37.6}, "Pd3": {"Vzz_1e21_V_per_m2": -8.34, "asymmetry": 0.0, "isotope": "105Pd", "quadrupole_coupling_size_MHz": 133, "highest_NQR_line_MHz": 39.9}, "Pd4": {"Vzz_1e21_V_per_m2": -8.85, "asymmetry": 0.01, "isotope": "105Pd", "quadrupole_coupling_size_MHz": 141, "highest_NQR_line_MHz": 42.4}}}, "structure": {"cell": {"a": 3.918, "c": 11.765}, "sites": [["Sc", "1a", 0, 0, 0], ["Ti", "2g", 0, 0, 0.3327], ["Pd", "1c", 0.5, 0.5, 0], ["Pd", "2e", 0, 0.5, 0.5], ["Pd", "2h", 0.5, 0.5, 0.3367], ["Pd", "4i", 0, 0.5, 0.1738]], "relaxed_in": "r²SCAN", "starting_structure": "a calculated one from the Alexandria database"}, "ground_state": {"method": "r²SCAN", "program": "our DFT code", "energy_above_hull_meV_per_atom": 0, "magnetic_order": "none"}, "notes_on_the_results": {"notes": ["The gradient at Pd1, Pd2, Pd3 and Pd4 is what is left of large parts that cancel. In our repeats of gradients over 0.3 × 10²¹ V/m² that passed our other checks, our DFT code's and VASP's sizes differed by over a quarter at 3 of 36 sites of Pd and 12 of 55 of Pt.", "At Ti, Pd1, Pd2, Pd3 and Pd4, a coarser mesh of k-points may change the gradient by up to a quarter, or by 0.04 × 10²¹ V/m² where it is small."]}, "run_times": {"this_property": ["Our DFT code, r²SCAN single point with electric field gradients (12 atoms, 1,024 k-points): 16 s on 16 vCPUs (AMD EPYC).", "Our DFT code, r²SCAN single point with electric field gradients (12 atoms, 486 k-points): 23 s on 4 vCPUs (AMD EPYC).", "Together these used 5.8 vCPU-minutes."]}}